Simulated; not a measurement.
{"formula": "Li3Ag3CuF8", "space_group": "C2/m", "property": "orbital make-up of the electronic states", "method": {"name": "r²SCAN+U (U = 3 eV on Cu), with Löwdin's projections of the states", "program": "our DFT code", "known_error": "In our tests on eleven compounds of Cr to Ni, VASP's U, which acts on other orbitals than our DFT code's, gave the d states 1 to 9 points more of the valence edge, in one made the lowest empty state another band's, and moved the d states' centre up by up to 0.4 eV and the anion's p down by up to 0.6 in the five where those were compared, while another choice of orbitals often changes a share by 10 to 60% of itself."}, "notes": ["Our DFT code projects the states on free atoms' orbitals, made orthogonal by Löwdin's method, and our own script averages over energy, so counts and shares are approximate.", "A shell's centre is the mean energy of the middle 80% of its filled states, over all its element's atoms, and its marks are the means around their 10% and 90% points. Its count includes its share of the bonds, so a formally empty shell has one too.", "What a shell has below the lowest energy that is counted, as in the 2s bands of N, O and F, is left out, so its count can be short.", "Energies are from the valence-band top, and states are counted down to −12 eV. A shell may have gaps between its marks, so its centre is a mean and needn't be a level. Weight in a distant band can pull a mark far out, and the centre too.", "The U lowers the filled states of the shell that it acts on and raises the empty ones, so these figures depend on its size.", "The shares of the highest filled and the lowest empty state are means over any states that are degenerate with them. Those within 0.3 eV can differ, since a flatter band nearby can outweigh that state.", "The rest of the states lies in shells that aren't named, such as most elements' outer s, or in no orbital, as between the atoms. At the lowest empty state it is so large that the named shells are a poor description. Most metals' empty p shells aren't projected on, so their neighbours' counts and shares take in part of that weight.", "The remaining notes are on the crystal's structure and ground state.", "In our tests on five chlorides and bromides, the gap in r²SCAN with a U was up to 1.5 eV too narrow. We have tested no fluoride, whose gap may be several eV too narrow.", "r²SCAN+U can choose the wrong magnetic order, or give one to a crystal that really has none.", "Where Cu is beyond divalent, the gap and the moments can be false: r²SCAN with a U gave both to LaCuO₃, whose films are paramagnetic metals (Wang et al., arXiv:2504.07369, 2025)."], "caution": "The crystal's structure or ground state is in some doubt; see the notes after the results.", "values": {"filled_shells": {"Ag 4d": {"electrons_per_atom": 9.9, "centre_eV": -1.51, "lower_mark_eV": -3.6, "upper_mark_eV": -0.4}, "Cu 3d": {"electrons_per_atom": 9.1, "centre_eV": -3.49, "lower_mark_eV": -5.8, "upper_mark_eV": -1.3}, "F 2p": {"electrons_per_atom": 5.7, "centre_eV": -3.53, "lower_mark_eV": -5.0, "upper_mark_eV": -1.4}}, "shares_within_0.3_eV_of_the_valence_band_top_percent": {"Ag 4d": 68, "F 2p": 28, "Cu 3d": 2, "the rest": 2}, "shares_within_0.3_eV_of_the_conduction_band_bottom_percent": {"Cu 3d": 70, "F 2p": 18, "Ag 4d": 1, "the rest": 11}, "shares_of_the_highest_filled_state_percent": {"Ag 4d": 64, "F 2p": 30, "Cu 3d": 5, "the rest": 1}, "shares_of_the_lowest_empty_state_percent": {"Cu 3d": 15, "F 2p": 12, "Ag 4d": 8, "the rest": 64}, "other_spins_edge_below_the_valence_band_top_eV": 0.03, "other_spins_edge_above_the_conduction_band_bottom_eV": 0.07, "top_and_bottom_have_opposite_spins": false}, "structure": {"cell": {"a": 10.126, "b": 6, "c": 7.058, "beta": 124.35}, "sites": [["Li", "2a", 0, 0, 0], ["Li", "4e", 0.25, 0.25, 0], ["Ag", "2d", 0, 0.5, 0.5], ["Ag", "4f", 0.25, 0.25, 0.5], ["Cu", "2b", 0, 0.5, 0], ["F", "4i", 0.2419, 0, 0.1825], ["F", "4i", 0.2747, 0, 0.8183], ["F", "8j", 0.0091, 0.244, 0.8088]], "relaxed_in": "r²SCAN+U (U = 3 eV on Cu)", "starting_structure": "a calculated one from the Alexandria database"}, "ground_state": {"method": "r²SCAN+U", "program": "our DFT code", "energy_above_hull_meV_per_atom": 39, "magnetic_order": "ferromagnetic", "kind_of_order_is_decided_in_this_method": false}, "notes_on_the_results": {"notes": ["The remaining notes are on the crystal's structure and ground state.", "The magnetic order is undecided, since the lowest states are too close to rank with confidence.", "The electrons with a U may settle in several states, and this is the lowest that a search found in this cell."]}, "run_times": {"this_property": ["Our DFT code, r²SCAN+U single point with density of states (15 atoms, 6×6×6 k-mesh, 12×12×12 k-mesh for the density of states, spin-polarised): 2.1 min on 16 vCPUs (Intel Xeon)."]}}